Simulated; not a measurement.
{"formula": "Ba3Sr2CaO6", "space_group": "C2/m", "property": "phonon spectrum", "method": {"name": "harmonic phonons by finite displacements in r²SCAN", "program": "The DFT code for the forces and phonopy 4.13 for the interpolation, with our own scripts for the force constants and sums", "known_error": "In our tests of r²SCAN on insulators without moments, the highest optical frequency at Γ, without any longitudinal shift, was typically 1.3% from the measured one (91 crystals) and the entropy at 298 K 1.2% (62), with nine in ten within about 6 and 4%, but one soft polar mode was 30% too low."}, "notes": ["The force constants are from frozen waves at 6 distinct wavevectors, on a superlattice that is at least 12 Å across.", "The LO–TO splitting is from Born charges and ε∞ found by perturbation theory with r²SCAN.", "The optical frequencies at Γ are without the shift of the longitudinal modes.", "The sums over the modes are given whether or not the crystal survives to each temperature, and leave out anharmonicity and thermal expansion.", "An instability between the calculated wavevectors could be missed, as could a weak one to a uniform strain.", "The Debye temperature is that of a Debye spectrum with the same mean frequency, and can lie far from the usual one, which rests on the sound waves.", "The dispersion's lines are in the reciprocal axes of the conventional cell, and run from Γ up to the wave that doubles the primitive cell. A point with * is interpolated, which is least sure for the lowest branches, and can make a real mode imaginary. At ζ = 0 the longitudinal modes have their shift for that direction.", "Wavevectors q are in the reciprocal axes of the conventional cell. After ≡ comes the shortest equivalent one.", "The remaining notes are on the crystal's structure and ground state.", "The gap in r²SCAN is typically 20 to 30% too narrow, by our tests."], "structure": {"cell": {"a": 6.465, "b": 11.194, "c": 6.517, "beta": 109.3}, "sites": [["Ba", "2a", 0, 0, 0], ["Ba", "4g", 0, 0.3344, 0], ["Sr", "4h", 0, 0.167, 0.5], ["Ca", "2d", 0, 0.5, 0.5], ["O", "4i", 0.2537, 0, 0.7302], ["O", "8j", 0.2376, 0.3387, 0.7288]], "relaxed_in": "r²SCAN", "starting_structure": "a calculated one from the Alexandria database"}, "values": {"has_imaginary_modes": false, "highest_frequency_cm-1": 455, "optical_frequencies_at_gamma_cm-1": [76, 77, 81, 81, 106, 111, 119, 121, 140, 148, 148, 152, 156, 160, 172, 177, 178, 184, 209, 210, 240, 242, 256, 257, 266, 271, 273, 287, 323, 333, 347, 348, 420], "highest_longitudinal_frequency_at_gamma_cm-1": 455, "frequencies_at_zone_boundary_cm-1": {"q = (0, 0, 1/2)": [52, 53, 77, 77, 78, 78, 105, 110, 117, 121, 121, 146, 147, 157, 160, 164, 166, 176, 187, 187, 203, 204, 229, 231, 239, 245, 248, 271, 272, 287, 324, 333, 346, 348, 432, 449], "q = (1, 0, 0) ≡ (0, 1, 0)": [60, 61, 68, 71, 73, 74, 106, 110, 115, 117, 118, 125, 135, 153, 156, 164, 164, 173, 193, 196, 199, 213, 215, 219, 230, 242, 250, 256, 261, 280, 301, 339, 340, 399, 423, 436], "q = (1/2, 1/2, 0)": [64, 67, 72, 73, 77, 89, 103, 111, 115, 116, 125, 137, 142, 143, 160, 162, 172, 184, 186, 194, 199, 210, 217, 225, 229, 243, 248, 251, 268, 287, 338, 348, 350, 362, 405, 430], "q = (1/2, 1/2, 1/2)": [68, 70, 71, 74, 75, 77, 97, 102, 107, 108, 118, 126, 145, 155, 158, 162, 166, 178, 187, 195, 203, 205, 209, 220, 224, 237, 244, 250, 255, 261, 302, 358, 371, 388, 414, 418], "q = (1, 0, 1/2) ≡ (0, 1, 1/2)": [70, 77, 77, 83, 84, 89, 90, 96, 100, 116, 122, 140, 144, 149, 159, 170, 173, 178, 186, 190, 200, 204, 215, 216, 234, 235, 244, 244, 248, 287, 339, 360, 377, 378, 388, 399]}, "dispersion_cm-1": {"(ζ, 0, 0)": {"ζ = 0": [0, 0, 0, 76, 77, 81, 84, 106, 111, 119, 121, 140, 148, 152, 156, 160, 170, 173, 177, 184, 209, 210, 240, 241, 256, 257, 266, 269, 273, 277, 323, 333, 347, 348, 420, 447], "ζ = 1/2*": [58, 61, 76, 77, 81, 84, 100, 108, 115, 116, 129, 131, 141, 150, 158, 170, 172, 183, 186, 187, 205, 207, 218, 220, 230, 237, 246, 267, 269, 274, 340, 340, 353, 379, 389, 436], "ζ = 1": [60, 61, 68, 71, 73, 74, 106, 110, 115, 117, 118, 125, 135, 153, 156, 164, 164, 173, 193, 196, 199, 213, 215, 219, 230, 242, 250, 256, 261, 280, 301, 339, 340, 399, 423, 436]}, "(0, ζ, 0)": {"ζ = 0": [0, 0, 0, 76, 77, 81, 85, 106, 111, 119, 121, 140, 148, 148, 156, 160, 172, 173, 178, 184, 209, 210, 240, 242, 256, 257, 260, 271, 273, 287, 323, 333, 340, 347, 420, 448], "ζ = 1/2*": [39, 41, 70, 71, 74, 89, 91, 98, 104, 111, 129, 141, 142, 147, 152, 160, 169, 177, 182, 188, 208, 212, 229, 238, 250, 250, 257, 263, 265, 280, 295, 300, 379, 396, 396, 445], "ζ = 1": [60, 61, 68, 71, 73, 74, 106, 110, 115, 117, 118, 125, 135, 153, 156, 164, 164, 173, 193, 196, 199, 213, 215, 219, 230, 242, 250, 256, 261, 280, 301, 339, 340, 399, 423, 436]}, "(0, 0, ζ)": {"ζ = 0": [0, 0, 0, 76, 77, 81, 81, 106, 111, 119, 121, 148, 148, 152, 156, 160, 163, 177, 177, 184, 209, 210, 240, 241, 255, 256, 257, 266, 273, 287, 323, 333, 347, 348, 420, 455], "ζ = 1/4*": [35, 37, 70, 77, 77, 80, 80, 107, 109, 119, 122, 149, 153, 157, 159, 161, 163, 174, 178, 197, 199, 200, 240, 243, 245, 250, 255, 256, 282, 283, 324, 333, 347, 348, 426, 453], "ζ = 1/2": [52, 53, 77, 77, 78, 78, 105, 110, 117, 121, 121, 146, 147, 157, 160, 164, 166, 176, 187, 187, 203, 204, 229, 231, 239, 245, 248, 271, 272, 287, 324, 333, 346, 348, 432, 449]}}, "density_of_states": {"bin_width_cm-1": 25, "percent_of_modes": [0, 1, 8, 11, 10, 7, 11, 9, 8, 11, 6, 3, 2, 2, 3, 3, 3, 2, 0]}, "mean_frequency_cm-1": 196, "mean_frequency_by_element_cm-1": {"Ba": 100, "Sr": 136, "Ca": 187, "O": 266}, "debye_temperature_of_the_mean_frequency_K": 376, "widest_gap_cm-1": 0, "zero_point_energy_meV_per_atom": 36.5, "vibrational_free_energy_meV_per_atom": {"50 K": 36, "100 K": 33, "200 K": 16, "298 K": -12, "600 K": -137, "1000 K": -363}, "vibrational_entropy_J_per_K_mol_atoms": {"50 K": 3.0, "100 K": 10.0, "200 K": 22.3, "298 K": 31.0, "600 K": 47.6, "1000 K": 60.2}, "isochoric_heat_capacity_J_per_K_mol_atoms": {"50 K": 6.3, "100 K": 14.1, "200 K": 20.7, "298 K": 22.8, "600 K": 24.4, "1000 K": 24.7}, "isochoric_specific_heat_at_298_K_J_per_g_K": 0.379, "mean_on_site_force_constant_N_per_m": {"Ba": 99, "Sr": 109, "Ca": 94, "O": 73}, "rms_displacement_along_one_axis_at_298_K_Å": {"Ba": 0.091, "Sr": 0.084, "Ca": 0.094, "O": 0.102}, "rms_displacement_along_one_axis_at_0_K_Å": {"Ba": 0.038, "Sr": 0.04, "Ca": 0.051, "O": 0.067}, "rms_displacement_by_axis_at_298_K_Å": {"Ba": {"a": 0.089, "b": 0.089, "c": 0.094}, "Sr": {"a": 0.087, "b": 0.086, "c": 0.081}, "Ca": {"a": 0.098, "b": 0.097, "c": 0.09}, "O": {"a": 0.102, "b": 0.102, "c": 0.102}}}, "ground_state": {"method": "r²SCAN", "program": "dft", "energy_above_hull_meV_per_atom": 54, "magnetic_order": "none"}, "notes_on_the_results": {"notes": ["The zone's boundary is listed only where a wave doubles the cell. The softest mode there has 99% of its kinetic energy on Ba, and moves the atoms mostly along a. Ba moves furthest.", "The spectrum has no gap wider than 6 cm⁻¹."]}, "run_times": {"this_property": ["r²SCAN single point, 27 runs (12 atoms, 96 k-points): 17 to 25 s each on 4 vCPUs (AMD EPYC), summing to 9.8 min.", "r²SCAN single point, 72 runs (24 atoms, 48 k-points): 10 to 33 s each on 16 vCPUs, summing to 18 min.", "r²SCAN DFPT permittivity and Born charges with their ground state (12 atoms, 84 k-points, further k-points of its own for the field's response): 17 s on 16 vCPUs (AMD EPYC).", "phonopy, phonon spectrum and thermal properties from given force constants (12 atoms): 5 s on 4 vCPUs (AMD EPYC).", "phonopy, phonon density of states from given force constants (12 atoms): 3 s on 4 vCPUs (AMD EPYC).", "phonopy, phonon dispersion from given force constants (12 atoms): 2 s on 4 vCPUs (AMD EPYC).", "Together these used 5.6 vCPU-hours."]}}